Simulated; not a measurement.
{"formula": "Ca2V2O7", "space_group": "C2/m", "property": "quasiparticle band gap", "method": {"name": "G₀W₀ from r²SCAN with the DFT code's correction for the incomplete basis, without phonons or spin–orbit coupling", "program": "The DFT code, with the basis correction from", "known_error": "In our tests on 28 compounds of Ti, V or Cr, G₀W₀ from r²SCAN with the basis correction and the self-energy's diagonal alone missed 9 measured band gaps by 0.3 eV on average (by 6% in the median) and by 0.9 at worst, and was too wide in 7 and too narrow in 2. It lay from 0.27 eV below to 2.61 eV above the 19 measured optical gaps, which excitons can lower, and differed from them by 32% in the median. Spin–orbit coupling was included in 24 of those tests."}, "notes": ["Excitons absorb light below this gap: by some tens of meV in a covalent semiconductor, by up to several tenths of an eV in an oxide, and by 1 to 4 eV where molecular ions or separate groups, such as NO₂⁻ or VO₄³⁻, hold them.", "Coordinates of k are in the reciprocal axes of the conventional cell."], "values": {"band_gap_eV": 5.36, "gap_type": "indirect", "valence_top_at": "Γ", "conduction_bottom_at": "zone-boundary point k = (0.5, 0.5, 0)", "least_direct_gap_eV": 5.53, "least_direct_gap_at": "Γ", "numerical_error_eV": 0.25, "quasiparticle_weight_at_valence_top": 0.74, "quasiparticle_weight_at_conduction_bottom": 0.75, "gap_between_the_same_states_in_r²SCAN_eV": 3.61, "gap_between_the_same_states_with_bare_exchange_eV": null}, "measured": ["Measured on Ca2V2O7 (P-1): band gap 2.67 eV (powder, UV-visible absorption edge)."], "structure": {"cell": {"a": 7.221, "b": 9.262, "c": 4.951, "beta": 102.31}, "sites": [["Ca", "4g", 0, 0.3054, 0], ["V", "4i", 0.225, 0, 0.4105], ["O", "2c", 0, 0, 0.5], ["O", "4i", 0.3864, 0, 0.7123], ["O", "8j", 0.2408, 0.1503, 0.2227]], "relaxed_in": "r²SCAN", "starting_structure": "a calculated one from the Alexandria database"}, "ground_state": {"method": "r²SCAN", "program": "dft", "energy_above_hull_meV_per_atom": 0, "band_gap_eV": 3.61, "magnetic_order": "none"}, "notes_on_the_results": {"notes": ["On 36 k-points, with the screening and the empty bands cut off at 100 eV, G₀W₀'s gap is an unconverged 5.70 eV between the final edge states. Extrapolating the mesh, from 16 and 36 points, changes that by −0.02 eV. The DFT code's own correction for the incomplete basis, taken from two further runs on that finer mesh, one without it and one with it and with the program's own choice of bands and screening cutoff, changes it by −0.32 eV. An edge lies between the mesh's points, where the correction is interpolated. The numerical error is about ±0.25 eV, mostly from the basis. The basis's share of that error isn't measured for this crystal, but is taken as 40% of the correction, and at least 0.25 eV.", "An edge lies at a k-point that only the coarser mesh has, so the gap with bare exchange isn't given.", "The compact d levels of V converge very slowly with the basis in GW, so where they form a band edge, the gap rests on the DFT code's correction for that basis, and may be off by a few tenths of an eV. Its accuracy isn't established for V, where the error may be larger.", "As is usual, this G₀W₀ takes only the self-energy's diagonal, and linearises the quasiparticle equation. The weights Z are from the runs without the basis correction.", "The DFT code gives the quasiparticle levels and their correction for the basis, and our own scripts extrapolate them in k-points and interpolate them onto a denser mesh of k-points."]}, "run_times": {"this_property": ["G₀W₀@r²SCAN quasiparticle energies with their ground state (11 atoms, 16 k-points, 411 bands, 100 eV screening cutoff): 21 s on 4 vCPUs (AMD EPYC).", "G₀W₀@r²SCAN quasiparticle energies with their ground state (11 atoms, 36 k-points, 411 bands, 100 eV screening cutoff): 15 s on 16 vCPUs (AMD EPYC).", "r²SCAN single point with band energies (11 atoms, 60 k-points, bands at 16 k-points): 8 s on 4 vCPUs (AMD EPYC).", "G₀W₀@r²SCAN quasiparticle energies without the basis correction, with their ground state (11 atoms, 36 k-points, 411 bands, 100 eV screening cutoff): 2.6 min on 4 vCPUs (Intel Xeon).", "G₀W₀@r²SCAN quasiparticle energies with the basis correction, with their ground state (11 atoms, 36 k-points, 280 bands, 101 eV screening cutoff): 2.2 min on 4 vCPUs (Intel Xeon).", "Together these used 25 vCPU-minutes."]}}